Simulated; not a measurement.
{"formula": "La2Au2Al3", "space_group": "C2/m", "property": "Bader charges", "method": {"name": "r²SCAN, with Bader's analysis of the density", "program": "our DFT code", "known_error": "In our tests on over 100 crystals, our DFT code's and VASP's mean charges of an element differed by 0.01 e in the median, and by about 0.3 e at most, in perchlorates, where our DFT code's match a calculation with all the electrons."}, "notes": ["Sites are numbered by element in the order of the structure's list, and are given only where an element's atoms differ by 0.05 e or more.", "A Bader charge is not an oxidation state: in a salt it's usually smaller, and in an alloy it also counts how the atoms share the space.", "Our own script averages the atoms' charges, and gives any maximum of the density on a bond between two like atoms of a non-metal or metalloid to those atoms.", "Electrons between the atoms, as in an electride, count as an atom's unless the density has a maximum there.", "The values leave out spin–orbit coupling."], "structure": {"cell": {"a": 10.97, "b": 4.503, "c": 6.926, "beta": 114.82}, "sites": [["La", "4i", 0.3474, 0, 0.2136], ["Au", "4i", 0.3528, 0, 0.7416], ["Al", "2a", 0, 0, 0], ["Al", "4i", 0.1016, 0, 0.427]], "relaxed_in": "r²SCAN", "starting_structure": "a calculated one from the Alexandria database"}, "values": {"mean_charges_e": {"La": 1.37, "Au": -2.09, "Al": 0.48}, "charges_of_unlike_sites_e": {"Al1": 0.11, "Al2": 0.67}, "mean_basin_volumes_Å3": {"La": 22.9, "Au": 30.5, "Al": 16.2}}, "ground_state": {"method": "r²SCAN", "program": "our DFT code", "energy_above_hull_meV_per_atom": 95, "magnetic_order": "none"}, "run_times": {"this_property": ["Our DFT code, r²SCAN single point with Bader charges (7 atoms, 576 k-points): 9 s on 16 vCPUs (AMD EPYC)."]}}